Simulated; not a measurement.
{"defect": "a vacancy of O", "place": "0.8 Å into the amorphous SiO₂ from interface 3, the second interface of SiO₂ with ZrO₂", "stack": "ZrO₂/SiO₂ on Si(001)", "series": ["the O vacancy in a stack of ZrO₂/SiO₂ on Si(001), by its depth at interface 3, the second interface of SiO₂ with ZrO₂"], "model": "The clean cell has 289 atoms and is 10.9 × 10.9 Å in the plane. It repeats 16 Å of Si, 6 Å of amorphous SiO₂, 10 Å of amorphous ZrO₂ and 6 Å of amorphous SiO₂, with no vacuum. The cell is a periodic stack of 16 Å of Si(001), at its own r²SCAN lattice in the plane, and 10 Å of amorphous ZrO₂, of about 5.5 g/cm³, with 6 Å of amorphous SiO₂ between them on each side. The channel's two faces have 24 Si–O and 4 Si–H bonds, and 2 Si–Si between their own atoms. The film has just enough oxygen to close every shell. The learned potentials NEP89 and PET-MAD melted the film and cooled it over about 160 ps, with restraints that kept the faces' chosen bonds, the layers and a small dipole, and kept it from crystallising. It was chosen from several such quenches for a clean gap and a weak field in the channel, in r²SCAN, as HfO₂/SiO₂ on Si(001), whose elements were then changed. r²SCAN made and undid 12 defects in it, to let it settle, and relaxed its atoms and its period. A real interface has many local structures, and this is only one model.", "method": "Plane-wave PAW DFT in our DFT code, with waves that fade out about a cutoff of 510 eV and end at 561, the one k-point (¼, ¼, ¼) and 0.01 eV of Gaussian smearing. The meta-GGA r²SCAN and the screened hybrid HSE06 each relaxed all the atoms, at a fixed lattice. The learned potential PET-MAD, which knows no charge, relaxed 42 starts near this site and proposed 10 forms. Rough neutral single points, and then the relaxed states' orbitals, suggested which charges could be stable with the Fermi level between about -1.6 and 2.7 eV on HSE06's scale below. No charge past ±4 was tried, nor past ±2 in a cell that differs from the clean one only by an O atom or an added H. r²SCAN relaxed the likeliest forms, and some that were built by rule, with the charge +2, +1, 0, −1 or −2. In each charge that it held, it also relaxed any new form among the lowest two that another learned potential found from those forms and 32 or more distortions. That search had two rounds, whose starts and forms are counted together, repeats included. The second had more and other distortions, and handed up to twice as many forms to r²SCAN. HSE06 relaxed the lowest of them and further starts, with the charge +2, +1, 0, −1 or −2. Each charge's lowest state was then solved again, in every functional, with a free spin and a search for lower electronic states. A charge counts only if it stays at the defect. Its periodic images are removed by this study's own solution of Komsa and Pasquarello's model, with a Gaussian charge and a fitted dipole between layers of calculated permittivity, lined up at the far atoms. As a check, HSE06 relaxed each state again in a cell of twice the area, without that search. A layer's band edges are calculated apart, in the same functional on a k-mesh, and lined up by the potential at its inner atoms. They are the bulk material's, and lack a thin layer's confinement, though a monolayer's are those of the lone sheet. A crystal's have r²SCAN's shift from spin–orbit coupling, which nothing else has, and a glass's lie in the tails of its bands. No energy has vibrations or temperature.", "known_errors": "Against 10 measured levels of dangling bonds at Si and SiC under SiO₂, HSE06 was 0.58 eV off on average (28% of the gap). That failed our check, as it did no better between like cases than predicting no change. On Si its +1/0 levels were on average 0.31 eV too low (28%), and its 0/−1 levels 0.13 eV too high (12%). On SiC those of a C adatom over a second-layer C, which may not be the measured centre, were 2.01 eV too high (62%). Against 46 measured levels of main-group defects in bulk crystals, placed in the middle of such stacks' channels, HSE06 gave a value for 43, and was 0.13 eV off on average (7% of the gap). That missed our marks, but beat predicting no change between like cases. Against 24 measured levels of transition metals placed likewise, HSE06 was 0.18 eV off on average (13% of the gap). That passed our check. Against 9 measured levels in insulators, which are less surely assigned, HSE06 gave a value for 7, and was 0.54 eV off on average (8% of the insulator's calculated gap), mostly too low. That missed our marks, but beat predicting no change between like cases. Against 36 measured valence offsets at insulators, HSE06 was 0.73 eV off on average (36% of their size), mostly too low. That missed our marks, but beat predicting no change between like cases. HSE06's isotropic hyperfine couplings were a median of 22% from 9 measured ones. That missed our marks, but beat predicting no change between like cases. This stack's HSE06 barrier for holes from Si into amorphous SiO₂, as a mean over its interfaces, is 0.61 eV (14%) under the median of 4 laboratories' measurements. This stack's HSE06 barrier for electrons from the valence edge of Si into amorphous SiO₂, as a mean over its interfaces, is 0.63 eV (15%) under the median of 2 laboratories' measurements. A 4×4 k-mesh moved r²SCAN's formation energies of seven defects by up to 0.03 eV (about 1%) in a stack on Si that is 12 Å wide, and a Si vacancy's by 0.18 eV (about 5%) in one of 11 Å. The search for forms had one round unless the method says two, and it can miss a lower one, above all in a glass. After one round, a harder search put some charge over 0.1 eV lower in r²SCAN in 18 of 70 random defects, by 0.55 eV on average (19% of those formation energies) and up to 1.3. After two, a third round did so in 8 of 50 others, by 0.47 eV on average (23% of those formation energies) and up to 1.0. A state with fewer than two unpaired electrons had our DFT code's light search for lower electronic states, and its standard one lowered none of 180 such states. In 139 defects, VASP's r²SCAN levels on the same structures differed by 0.02 eV on average (0.8% of the first layer's HSE06 gap).", "notes": ["In r²SCAN charge 0 lies 0.70 eV lower, by its relaxation alone, once the defect has moved to a site nearby, which isn't counted here.", "A cell of twice the area moves HSE06's energy of charge +2 by -0.18 eV, so the values aren't converged to better than that.", "The defect may have further levels in its own layer's wider gap, since a charge whose orbital lies in the bands of Si can't be kept on it here.", "At a level outside the gap of Si, one of the two charges would in time give its carrier to those bands. It stays at the defect here, since this thin cell's gap is wider or its own atoms hold it."], "conventions": "Edges, levels and orbitals count from each functional's own valence edge of Si, where that layer comes nearest to the defect. A formation energy has the Fermi level there, and exchanges atoms with O₂ molecules. Atoms keep their numbers in the clean stack. The near atoms' places count from the defect's centre, with z across the layers. Each is at its periodic image nearest that, so a bond may cross the cell's edge. An IAO charge is an atom's charge in our DFT code's intrinsic atomic orbitals. A distortion includes any shift of whole layers against each other, which so small a cell can exaggerate.", "the_site_in_the_clean_stack_in_HSE06": {"atoms": [{"atom": "O145", "bonds_angstrom": ["Si 1.649", "Zr 2.124", "Zr 2.410"], "bond_angles_degrees": [90.4, 108.9, 159.3], "iao_charge": -0.88}], "distances_between_its_neighbours_angstrom": [3.08, 3.22, 4.0]}, "band_edges_eV": {"HSE06": {"Si": {"valence": 0.0, "conduction": 1.13}, "amorphous ZrO₂": {"valence": -3.3, "conduction": 1.77}, "amorphous SiO₂": {"valence": -3.84, "conduction": 3.63}}, "HISS": {"Si": {"valence": 0.0, "conduction": 1.41}, "amorphous ZrO₂": {"valence": -3.71, "conduction": 2.15}, "amorphous SiO₂": {"valence": -4.36, "conduction": 4.18}}, "TASK": {"Si": {"valence": 0.0, "conduction": 1.0}, "amorphous ZrO₂": {"valence": -3.06, "conduction": 1.61}, "amorphous SiO₂": {"valence": -3.61, "conduction": 4.89}}, "r²SCAN": {"Si": {"valence": 0.0, "conduction": 0.76}, "amorphous ZrO₂": {"valence": -2.84, "conduction": 1.16}, "amorphous SiO₂": {"valence": -3.25, "conduction": 3.11}}, "G₀W₀ from HSE06, in the bulk crystal, on HSE06's scale, with no like correction to the defect's levels": {"known_error": "G₀W₀'s edges aren't shown to be better than the hybrids'. It has no vertex terms or vibrations, its gap of Si is 1.41 eV, or 26% over the 1.12 measured at room temperature, and a start from r²SCAN made seven crystals' gaps 6 to 15% narrower.", "Si": {"valence": -0.55, "conduction": 0.86}}}, "lowest held charges as the Fermi level rises through the gap of Si": {"HSE06": ["+2", "0"], "HISS": ["+2", "+1", "0"], "TASK": ["+2", "0"], "r²SCAN": ["+2", "0"]}, "charge_transition_levels": [{"charges": "+2/+1", "eV": {"HSE06": 0.43, "HISS": 0.51, "TASK": 0.23, "r²SCAN": 0.1}, "against Si": {"in the gap": ["HSE06", "HISS", "TASK", "r²SCAN"]}, "in_HSE06": {"both_charges_can_be_the_lowest": false, "mass_weighted_distortion_angstrom_root_u": 4.3, "from the edges of Si, eV": {"over_valence": 0.43, "under_conduction": 0.7}, "from the edges of amorphous ZrO₂, eV": {"over_valence": 3.72, "under_conduction": 1.34}, "from the edges of amorphous SiO₂, eV": {"over_valence": 4.27, "under_conduction": 3.21}, "at the fixed atoms of charge +2": {"vertical_level_eV": 1.62, "relaxation_energy_eV": 1.2}, "eV in a cell of twice the area": 0.72}}, {"charges": "+2/0", "eV": {"HSE06": 0.38, "HISS": 0.57, "TASK": 0.17, "r²SCAN": 0.05}, "against Si": {"in the gap": ["HSE06", "HISS", "TASK", "r²SCAN"]}, "in_HSE06": {"both_charges_can_be_the_lowest": true, "mass_weighted_distortion_angstrom_root_u": 10.7, "note": "The two charges differ in their bonds, so the distortion and any relaxation energy include that rebonding, which may have a barrier.", "from the edges of Si, eV": {"over_valence": 0.38, "under_conduction": 0.74}, "from the edges of amorphous ZrO₂, eV": {"over_valence": 3.68, "under_conduction": 1.38}, "from the edges of amorphous SiO₂, eV": {"over_valence": 4.22, "under_conduction": 3.25}, "eV in a cell of twice the area": 0.48}}, {"charges": "+1/0", "eV": {"HSE06": 0.34, "HISS": 0.64, "TASK": 0.11, "r²SCAN": 0.01}, "against Si": {"in the gap": ["HSE06", "HISS", "TASK", "r²SCAN"]}, "in_HSE06": {"both_charges_can_be_the_lowest": false, "mass_weighted_distortion_angstrom_root_u": 10.1, "note": "The two charges differ in their bonds, so the distortion and any relaxation energy include that rebonding, which may have a barrier.", "from the edges of Si, eV": {"over_valence": 0.34, "under_conduction": 0.79}, "from the edges of amorphous ZrO₂, eV": {"over_valence": 3.63, "under_conduction": 1.43}, "from the edges of amorphous SiO₂, eV": {"over_valence": 4.17, "under_conduction": 3.3}, "eV in a cell of twice the area": 0.24}}, {"charges": "0/−1", "eV": {"HSE06": 1.36, "HISS": 1.57, "TASK": 1.05, "r²SCAN": 1.03}, "against Si": {"over the conduction edge": ["HSE06", "HISS", "TASK", "r²SCAN"]}, "in_HSE06": {"both_charges_can_be_the_lowest": true, "mass_weighted_distortion_angstrom_root_u": 6.8, "note": "The two charges differ in their bonds, so the distortion and any relaxation energy include that rebonding, which may have a barrier.", "from the edges of Si, eV": {"over_valence": 1.36, "under_conduction": -0.23}, "from the edges of amorphous ZrO₂, eV": {"over_valence": 4.66, "under_conduction": 0.41}, "from the edges of amorphous SiO₂, eV": {"over_valence": 5.2, "under_conduction": 2.27}, "at the fixed atoms of charge −1": {"vertical_level_eV": 0.1, "relaxation_energy_eV": 1.26}, "eV in a cell of twice the area": 1.37}}], "U = E(q+1) + E(q−1) − 2E(q), in eV, by q": {"+1": {"HSE06": -0.09, "HISS": 0.13, "TASK": -0.11, "r²SCAN": -0.09}, "0": {"HSE06": 1.02, "HISS": 0.93, "TASK": 0.94, "r²SCAN": 1.02}}, "charge_states": [{"charge": "+2", "formation_energy_eV": {"HSE06": 5.21, "HISS": 5.29, "r²SCAN": 6.08}, "in_HSE06": {"net_spin_moment_mu_B": 0, "atoms": [{"atom": "Si198", "bonds_angstrom": {"O280": 1.57, "O223": 1.577, "O162": 1.698, "O192": 1.731}, "bond_angles_degrees": [87.4, 111.3, 111.6, 113.4, 113.8, 117.0], "iao_charge": 1.79, "iao_charge_in_the_clean_stack": 1.77}, {"atom": "Zr266", "bonds_angstrom": {"O155": 1.94, "O187": 1.969, "O184": 1.998, "O219": 2.1, "O192": 2.266}, "iao_charge": 1.71, "iao_charge_in_the_clean_stack": 1.7}, {"atom": "Zr278", "bonds_angstrom": {"O157": 1.953, "O235": 2.068, "O226": 2.072, "O184": 2.096, "O191": 2.137, "O186": 2.157}, "iao_charge": 1.63, "iao_charge_in_the_clean_stack": 1.66}, {"atom": "O162", "bonds_angstrom": {"Si166": 1.648, "Si198": 1.698}, "bond_angles_degrees": [93.0], "iao_charge": -0.93, "iao_charge_in_the_clean_stack": -0.86}, {"atom": "Zr170", "bonds_angstrom": {"O171": 1.958, "O207": 2.027, "O184": 2.096, "O186": 2.141, "O248": 2.152}, "iao_charge": 1.71, "iao_charge_in_the_clean_stack": 1.69}], "distances_across_the_defect_angstrom": {"Zr266–Zr278": 3.53, "Si198–Zr266": 3.87, "Si198–Zr278": 5.23}, "new_bonds_angstrom": {"O162–Si198": 1.7}, "broken_bonds_angstrom": {"O162–Zr170": 2.86}, "largest_move_of_a_host_atom_angstrom": {"within 5 Å": 0.98, "beyond": 0.41}, "localised_orbitals": [{"eV": 1.28, "spin": "both", "filling": 0.0, "share_on_the_near_atoms": 0.79, "largest_shares": {"Zr266": 0.35, "Zr278": 0.17, "O184": 0.09, "Zr170": 0.06}}], "included_correction_for_periodic_images_eV": -0.24, "near_atoms_angstrom": {"O192": [1.42, 1.47, -0.26], "Zr266": [-0.71, 2.21, -0.06], "O157": [-1.97, -0.69, 1.29], "O155": [-0.99, 1.61, 1.76], "Si198": [2.63, 0.26, 0.04], "Zr278": [-2.45, -0.81, -0.6], "O280": [2.38, -1.02, -0.83], "O184": [-2.37, 1.29, -0.68], "O209": [0.64, -2.62, 0.84], "O235": [-1.29, -2.48, -0.96], "Si203": [-2.05, 0.51, 2.39], "O223": [2.83, -0.06, 1.57], "Si181": [0.01, -3.29, -0.48], "O219": [-0.37, 2.6, -2.1], "O226": [-1.98, -0.76, -2.62], "Si166": [2.62, 2.44, -1.02], "O159": [1.02, -3.41, -1.76], "Si228": [0.41, -3.16, 2.39], "O162": [3.77, 1.38, -0.53], "O187": [-1.63, 3.94, -0.27], "O186": [-4.49, -0.12, -0.41], "O191": [-3.8, -2.29, -1.35], "Zr170": [-4.34, 1.96, -0.9], "O171": [-4.58, 2.82, 0.84], "O207": [-3.72, 3.42, -2.15], "O248": [-4.76, 1.13, -2.84]}}, "change of HSE06's formation energy in a cell of twice the area, eV": -0.18, "higher_forms_without_the_electronic_search": {"HSE06": [{"eV_higher": 0.05, "net_spin_moment_mu_B": 0, "new_bonds_angstrom": {"O157–Zr266": 2.39, "O162–Si198": 1.71}}], "r²SCAN": [{"eV_higher": 0.03, "net_spin_moment_mu_B": 0, "new_bonds_angstrom": {"O157–Zr266": 2.42, "O162–Si198": 1.72}}]}}, {"charge": "+1", "formation_energy_eV": {"HSE06": 5.64, "HISS": 5.8, "r²SCAN": 6.17}, "in_HSE06": {"net_spin_moment_mu_B": 1, "atoms": [{"atom": "Si198", "bonds_angstrom": {"O280": 1.567, "O223": 1.58, "O192": 1.711, "O162": 1.715}, "bond_angles_degrees": [87.0, 111.4, 111.7, 112.7, 114.0, 117.7], "iao_charge": 1.79, "iao_charge_in_the_clean_stack": 1.77}, {"atom": "Zr266", "bonds_angstrom": {"O155": 1.957, "O184": 2.047, "O187": 2.106, "O219": 2.147, "O192": 2.272}, "iao_charge": 1.47, "iao_charge_in_the_clean_stack": 1.7}, {"atom": "Zr278", "bonds_angstrom": {"O157": 1.963, "O184": 2.081, "O226": 2.116, "O235": 2.129, "O191": 2.214, "O186": 2.216}, "iao_charge": 1.51, "iao_charge_in_the_clean_stack": 1.66}], "distances_across_the_defect_angstrom": {"Zr266–Zr278": 3.23, "Si198–Zr266": 3.82, "Si198–Zr278": 5.22}, "new_bonds_angstrom": {"O162–Si198": 1.71}, "largest_move_of_a_host_atom_angstrom": {"within 5 Å": 1.06, "beyond": 0.35}, "hirshfeld_spins": {"Zr266": 0.5, "Zr278": 0.29}, "hyperfine_couplings_MHz": [{"atom": "Zr266", "isotope": "Zr-91", "isotropic": -176.4, "principal_values": [-202.4, -174.4, -152.5]}, {"atom": "Zr278", "isotope": "Zr-91", "isotropic": -84.0, "principal_values": [-108.8, -75.3, -67.9]}, {"atom": "Zr170", "isotope": "Zr-91", "isotropic": -30.0, "principal_values": [-30.6, -29.9, -29.4]}, {"atom": "O187", "isotope": "O-17", "isotropic": -16.9, "principal_values": [-24.1, -13.5, -13.0]}], "localised_orbitals": [{"eV": -0.41, "spin": "up", "filling": 1.0, "share_on_the_near_atoms": 0.89, "largest_shares": {"Zr266": 0.42, "Zr278": 0.23, "O184": 0.08}}, {"eV": 1.81, "spin": "down", "filling": 0.0, "share_on_the_near_atoms": 0.75, "largest_shares": {"Zr266": 0.33, "Zr278": 0.22, "O184": 0.06}}], "included_correction_for_periodic_images_eV": -0.06, "near_atoms_angstrom": {"O192": [1.51, 1.46, -0.26], "Zr266": [-0.68, 2.04, -0.11], "O155": [-0.97, 1.5, 1.75], "Zr278": [-2.4, -0.66, -0.61], "O157": [-2.19, -0.73, 1.35], "Si198": [2.7, 0.27, 0.04], "O280": [2.47, -1.01, -0.84], "O209": [0.65, -2.62, 0.85], "O235": [-1.24, -2.4, -1.0], "O184": [-2.55, 1.41, -0.67], "Si203": [-2.09, 0.49, 2.4], "O223": [2.9, -0.07, 1.57], "Si181": [0.01, -3.27, -0.5], "O219": [-0.34, 2.54, -2.17], "O226": [-2.01, -0.74, -2.68], "O159": [1.06, -3.41, -1.76], "Si228": [0.41, -3.17, 2.38], "O162": [3.86, 1.41, -0.51], "O187": [-1.59, 3.91, -0.4], "O186": [-4.53, -0.1, -0.42], "O191": [-3.74, -2.25, -1.35]}}, "change of HSE06's formation energy in a cell of twice the area, eV": 0.11, "higher_forms_without_the_electronic_search": {"r²SCAN": [{"eV_higher": 0.3, "net_spin_moment_mu_B": 1, "new_bonds_angstrom": {"O155–Zr278": 2.24, "O162–Si198": 1.65, "O186–Si198": 1.69}, "broken_bonds_angstrom": {"O186–Zr278": 3.58, "O192–Si198": 3.07}}, {"eV_higher": 0.36, "net_spin_moment_mu_B": 1}]}}, {"charge": "0", "formation_energy_eV": {"HSE06": 5.97, "HISS": 6.44, "r²SCAN": 6.18}, "in_HSE06": {"net_spin_moment_mu_B": 0, "atoms": [{"atom": "Si198", "bonds_angstrom": {"O280": 1.64, "O223": 1.663, "O192": 1.76}, "bond_angles_degrees": [98.8, 101.4, 111.7], "iao_charge": 1.04, "iao_charge_in_the_clean_stack": 1.77}, {"atom": "Zr266", "bonds_angstrom": {"O184": 1.971, "O155": 1.976, "O187": 2.098, "O219": 2.17, "O192": 2.346}, "iao_charge": 1.58, "iao_charge_in_the_clean_stack": 1.7}, {"atom": "Zr278", "bonds_angstrom": {"O157": 1.964, "O184": 2.011, "O235": 2.093, "O226": 2.128, "O186": 2.189, "O191": 2.199}, "iao_charge": 1.59, "iao_charge_in_the_clean_stack": 1.66}], "distances_across_the_defect_angstrom": {"Si198–Zr266": 2.93, "Zr266–Zr278": 3.35, "Si198–Zr278": 4.04}, "largest_move_of_a_host_atom_angstrom": {"within 5 Å": 0.17, "beyond": 0.12}, "localised_orbitals": [{"eV": -1.15, "spin": "both", "filling": 1.0, "share_on_the_near_atoms": 0.88, "largest_shares": {"Si198": 0.44, "Zr266": 0.12, "O192": 0.07, "O280": 0.07}}], "included_correction_for_periodic_images_eV": 0.0, "near_atoms_angstrom": {"Si198": [1.54, 0.02, 0.21], "Zr266": [-0.58, 2.04, -0.04], "O192": [1.74, 1.72, -0.22], "Zr278": [-2.34, -0.76, -0.58], "O280": [2.26, -0.97, -0.88], "O184": [-2.25, 1.24, -0.71], "O157": [-2.18, -0.72, 1.38], "O155": [-1.16, 1.64, 1.81], "O209": [0.66, -2.63, 0.86], "O235": [-1.28, -2.53, -0.92], "O223": [2.61, -0.05, 1.48], "Si203": [-2.17, 0.51, 2.43], "O219": [-0.3, 2.53, -2.13], "O226": [-1.86, -0.84, -2.65], "Si181": [0.05, -3.32, -0.48], "Si228": [0.37, -3.15, 2.39], "O159": [1.05, -3.41, -1.76], "O187": [-1.51, 3.89, -0.32], "O186": [-4.42, -0.11, -0.4], "O191": [-3.75, -2.24, -1.39]}}, "change of HSE06's formation energy in a cell of twice the area, eV": 0.02, "higher_forms_without_the_electronic_search": {"r²SCAN": [{"eV_higher": 1.04, "net_spin_moment_mu_B": 0, "new_bonds_angstrom": {"O162–Si198": 1.72}}]}}, {"charge": "−1", "formation_energy_eV": {"HSE06": 7.33, "HISS": 8.01, "r²SCAN": 7.21}, "in_HSE06": {"net_spin_moment_mu_B": 1, "atoms": [{"atom": "Si198", "bonds_angstrom": {"O280": 1.651, "O223": 1.662, "O192": 1.753}, "bond_angles_degrees": [100.4, 101.3, 109.8], "iao_charge": 1.04, "iao_charge_in_the_clean_stack": 1.77}, {"atom": "Zr266", "bonds_angstrom": {"O155": 1.991, "O184": 2.081, "O219": 2.257, "O187": 2.313, "O192": 2.364}, "iao_charge": 1.29, "iao_charge_in_the_clean_stack": 1.7}, {"atom": "Zr278", "bonds_angstrom": {"O157": 1.98, "O184": 2.001, "O226": 2.153, "O235": 2.155, "O186": 2.211, "O191": 2.248}, "iao_charge": 1.52, "iao_charge_in_the_clean_stack": 1.66}, {"atom": "Zr136", "bonds_angstrom": {"O226": 1.971, "O124": 2.004, "O167": 2.022, "O288": 2.082, "O238": 2.125}, "iao_charge": 1.59, "iao_charge_in_the_clean_stack": 1.61}, {"atom": "O165", "bonds_angstrom": {"Zr148": 2.051, "Zr168": 2.171, "Zr274": 2.308}, "bond_angles_degrees": [105.5, 109.1, 114.6], "iao_charge": -0.82, "iao_charge_in_the_clean_stack": -0.82}], "distances_across_the_defect_angstrom": {"Si198–Zr266": 2.78, "Zr266–Zr278": 3.14, "Si198–Zr278": 4.11}, "new_bonds_angstrom": {"O165–Zr274": 2.31}, "broken_bonds_angstrom": {"Zr136–O165": 2.94}, "largest_move_of_a_host_atom_angstrom": {"within 5 Å": 0.24, "beyond": 0.6}, "hirshfeld_spins": {"Zr266": 0.59, "Zr278": 0.22}, "hyperfine_couplings_MHz": [{"atom": "Zr278", "isotope": "Zr-91", "isotropic": -48.2, "principal_values": [-68.0, -42.3, -34.1]}, {"atom": "Zr266", "isotope": "Zr-91", "isotropic": -39.7, "principal_values": [-58.1, -51.6, -9.3]}, {"atom": "O192", "isotope": "O-17", "isotropic": -14.4, "principal_values": [-18.6, -12.7, -12.0]}, {"atom": "Si198", "isotope": "Si-29", "isotropic": 11.2, "principal_values": [3.5, 12.4, 17.9]}], "localised_orbitals": [{"eV": -1.0, "spin": "up", "filling": 1.0, "share_on_the_near_atoms": 0.91, "largest_shares": {"Si198": 0.43, "Zr266": 0.17, "O280": 0.07, "O192": 0.07}}, {"eV": -0.79, "spin": "down", "filling": 1.0, "share_on_the_near_atoms": 0.87, "largest_shares": {"Si198": 0.46, "Zr266": 0.13, "O280": 0.07}}, {"eV": 0.54, "spin": "up", "filling": 1.0, "share_on_the_near_atoms": 0.92, "largest_shares": {"Zr266": 0.5, "Zr278": 0.15, "O184": 0.08}}], "included_correction_for_periodic_images_eV": -0.06, "near_atoms_angstrom": {"Si198": [1.59, 0.04, 0.26], "Zr266": [-0.53, 1.82, -0.04], "O192": [1.82, 1.7, -0.26], "Zr278": [-2.36, -0.67, -0.6], "O280": [2.27, -0.99, -0.84], "O155": [-1.19, 1.59, 1.83], "O157": [-2.27, -0.75, 1.38], "O209": [0.65, -2.64, 0.87], "O184": [-2.42, 1.32, -0.74], "O235": [-1.29, -2.52, -0.92], "O223": [2.7, -0.07, 1.49], "O219": [-0.33, 2.4, -2.21], "Si203": [-2.2, 0.47, 2.43], "Si181": [0.02, -3.32, -0.48], "O226": [-1.83, -0.85, -2.68], "O159": [1.03, -3.41, -1.77], "Si228": [0.37, -3.17, 2.39], "O187": [-1.53, 3.87, -0.41], "O288": [0.43, 0.29, -4.23], "O186": [-4.48, -0.1, -0.39], "O191": [-3.77, -2.2, -1.46], "Zr136": [-1.51, -0.39, -4.57], "Zr168": [1.71, -1.1, -5.25], "O165": [0.27, -2.7, -4.99], "Zr148": [0.9, -4.23, -3.78], "O167": [-2.44, -2.18, -4.73], "O124": [-2.9, 0.97, -5.01], "O238": [-1.02, 0.13, -6.57], "Zr274": [-0.17, -3.67, -7.04]}}, "change of HSE06's formation energy in a cell of twice the area, eV": 0.03}], "to_add_to_HSE06's_formation_energies_eV": {"with O from amorphous SiO₂ that is in equilibrium with the element Si": -4.29}, "charges_tried_and_not_held": {"HSE06": {"−2": "an electron lay in the stack's own empty states, wholly or in part"}, "r²SCAN": {"−2": "an electron lay in the stack's own empty states, wholly or in part"}}, "agreement_of_the_functionals": {"formation_energies_of_one_sign": "4 of 4"}, "run_times": ["r²SCAN relaxation in our DFT code, 19 runs (288 to 289 atoms): 106 to 2,336 s each on 16 vCPUs (AMD EPYC, Intel Xeon, Intel Xeon 6975P-C).", "search of the defect's forms with the learned potential PET-MAD, 2 runs (288 atoms): 277 to 366 s each on 16 vCPUs (AMD EPYC, Intel Xeon).", "r²SCAN single point with a search for lower states in our DFT code, 5 runs (288 to 289 atoms): 267 to 1,436 s each on 16 vCPUs (AMD EPYC, Intel Xeon).", "r²SCAN rough single points on the proposed forms in our DFT code, 4 runs (288 atoms): 35 to 234 s each on 16 vCPUs (AMD EPYC).", "relaxations with a learned potential, and not DFT, 8 runs (288 atoms): 4 to 19 s each on one shared H100.", "HSE06 relaxation in our DFT code, 6 runs (288 to 289 atoms): 282 to 2,294 s each on 32 vCPUs (AMD EPYC, Intel Xeon).", "HSE06 single point with a search for lower states in our DFT code (289 atoms): 1,065 s on 32 vCPUs (AMD EPYC).", "HSE06 relaxation in our DFT code, 6 runs (288 to 578 atoms): 43 to 143 s each on one H100.", "HSE06 single point with a search for lower states in our DFT code, 6 runs (288 atoms): 56 to 188 s each on one H100.", "HISS single point with a search for lower states in our DFT code, 4 runs (288 atoms): 73 to 121 s each on one H100.", "HISS single point with a search for lower states in our DFT code (289 atoms): 1,199 s on 32 vCPUs (AMD EPYC).", "TASK single point with a search for lower states in our DFT code, 4 runs (288 atoms): 18 to 31 s each on one H100.", "TASK single point with a search for lower states in our DFT code (289 atoms): 371 s on 16 vCPUs (AMD EPYC).", "r²SCAN relaxation in our DFT code (289 atoms): 13 s on one H100."]}